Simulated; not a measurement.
{"formula": "Bi3Mg2Sb3O14", "space_group": "R-3m", "property": "point defect", "of": {"defect": "Bi vacancy"}, "method": {"name": "r²SCAN supercell at one k-point, searched from several starting structures in PBEsol, corrected for its size, and set against HSE06's band edges", "program": "VASP 6.6.1, with our DFT code for the band edges and the permittivity, and pydefect 0.10.1 for the correction"}, "notes": ["The band edges are HSE06's, by our DFT code, 4.0 eV apart. Aligned by the mean electrostatic potential, HSE06's valence-band top lies 0.57 eV below r²SCAN's, and its conduction-band bottom 0.21 eV above r²SCAN's, whose gap is 3.26 eV with the supercell's settings. These values leave out spin–orbit coupling, which narrows the ground state's gap by 0.49 eV. Unless it is said below, a deep level stays put while those edges move, so its depth changes by that edge's shift.", "At a charge of −1 or above, the vacancy's holes can bond the anions around it in many ways. So further starting structures brought those anions together, or moved one towards the empty site. The most promising new structures, if any, were also relaxed in r²SCAN, and count where it finds them clearly lower. A still lower one isn't ruled out.", "The remaining notes are on the crystal's structure and ground state.", "With spin–orbit coupling a gap in r²SCAN is usually too narrow, so it needn't be nearer the real one than the gap without."], "caution": "Some of these results are doubtful; see the notes after them.", "values": {"stable_charges": null, "transition_levels": null, "formation_energy_with_fermi_level_at_valence_band_top_eV": null, "formation_energy_with_fermi_level_in_mid_gap_eV": null}, "structure": {"cell": {"a": 7.404, "c": 17.713}, "sites": [["Bi", "9d", 0.5, 0, 0.5], ["Mg", "3a", 0, 0, 0], ["Mg", "3b", 0, 0, 0.5], ["Sb", "9e", 0.5, 0, 0], ["O", "6c", 0, 0, 0.1113], ["O", "18h", 0.1345, 0.8655, 0.6866], ["O", "18h", 0.1426, 0.8574, 0.4419]], "relaxed_in": "r²SCAN", "starting_structure": "a guess, made by putting other elements into another crystal's structure, and relaxing or resizing it with learned potentials"}, "ground_state": {"method": "r²SCAN", "program": "our DFT code", "energy_above_hull_meV_per_atom": 7, "magnetic_order": "none"}, "notes_on_the_results": {"notes": ["By its imaginary polar vibration the perfect crystal would distort at 0 K, and these numbers are for the undistorted form.", "Charges from +1 to −3 were calculated, in a supercell of 88 atoms whose images lie 10.4 Å apart. There, at one mean-value k-point, away from Γ, VASP relaxed 39 defect structures with PBEsol, and then, with r²SCAN, the best at each charge that the defect held. A relaxation stops, often at its first step in the second functional, once it is predicted to gain under 4 meV more in the first or 8 meV in the second, and that gain is counted. One that runs out of steps may have up to 50 meV left. The size correction (after Kumagai and Oba) uses a static permittivity taken as 41 to 199 by axis. In our DFT code's perturbation theory with r²SCAN a polar vibration is imaginary, at 136i cm⁻¹, so the crystal has no static permittivity of its own, and that vibration is taken as real and very soft.", "The defect's levels aren't settled, since the perfect crystal itself gains by the distortion that the defect sets off.", "What follows is what came out all the same, and none of it is settled. Started from the distortion around one of the defect's states, the perfect supercell falls by 0.22 eV in PBEsol, and each state's energy may hold a gain of that kind. As the Fermi level rises through the gap, the defect's charge goes from +1 to −1, then −2, then −3. (+1/−1) lies 0.77 eV above the valence-band top and 3.27 eV below the conduction-band bottom. It takes more than one electron at once, and there the charge 0 lies 0.54 eV higher. But the hole at 0 is taken to move with the valence-band top, and those at +1 aren't, in much the same structure, so a negative U isn't shown. (−1/−2) lies 0.90 eV above the valence-band top and 3.14 eV below the conduction-band bottom. (−2/−3) lies 0.96 eV above the valence-band top and 3.08 eV below the conduction-band bottom.", "At a charge of −3, its 8 nearest O (at first 2.35 to 2.63 Å away) move about 0.15 Å outwards. At a charge of −2, with one unpaired electron and 56% of the atoms' spin on two O, its 8 nearest O (at first 2.35 to 2.63 Å away) move about 0.15 Å outwards. At a charge of −1, its 8 nearest O (at first 2.35 to 2.63 Å away) move about 0.15 Å outwards. At a charge of +1, its 8 nearest O (at first 2.35 to 2.63 Å away) move about 0.2 Å outwards.", "Formation energy, not settled: 0.28 eV with the Fermi level in mid-gap (2.95 eV at the valence-band top and −5.78 eV at the conduction-band bottom), under the conditions of growth that favour the defect most, with a chemical potential, counted from the element at 0 K, of −1.63 eV for Bi, in equilibrium with O₂ gas at 1000 K and 1 bar, solid BiSbO₄ from the Materials Project and solid Bi₃SbO₇ from the Materials Project. Under the conditions that favour it least, it costs 1.54 eV more. Where the energy is below zero, the defect would form until it had moved the Fermi level. These energies put the crystal 7 meV per atom above its competing phases of other formulas, which is within the functional's error, so it is taken as level with them, which narrows the chemical potentials' range or fixes them.", "At a charge of −2 the defect can capture an electron from the conduction-band bottom, which frees 3.08 eV. Its luminescence isn't settled, since its levels aren't, so these numbers are only for information. The atoms then move, by 8.2 amu^½ Å in mass-weighted distance, and give 0.86 eV to phonons, so the emission peaks at 2.21 eV. Of that relaxation, 0.41 eV is the correction for the cell's size, mostly for the ions' polarisation beyond it. The motion and its forces are only those within the cell. By the forces that set off that motion, the phonons' mean energy is 66 meV, and so the Huang–Rhys factor is 13. That makes the band 0.56 eV wide at half its height in the cold, and 0.61 eV at 300 K. The two states' parabolas cross 1.4 eV up, which is the classical barrier to capture without light. Any error in HSE06's gap passes into these energies.", "The remaining notes are on the crystal's structure and ground state.", "Without spin–orbit coupling, a wide gap in r²SCAN of an oxide of Bi is typically within about 10% of the measured edge of absorption."], "on_the_method": {"known_error": "This sort of defect wasn't checked systematically, but donors' levels deeper than 0.1 eV were 0.4 eV from measured ones on average, and anion vacancies' 0.6 eV; formation energies were 0.5 eV off for Schottky and Frenkel pairs, nearly all in halides, and a like calculation of neutral oxygen vacancies was 0.8 eV off."}}, "run_times": {"this_property": ["Our DFT code, r²SCAN single point (22 atoms, 50 k-points): 10 s on 4 vCPUs (AMD EPYC).", "Our DFT code, HSE06 single point with band energies (22 atoms, 3×3×3 k-mesh, bands at 2 k-points): 44 s on 16 vCPUs (AMD EPYC).", "Our DFT code, r²SCAN single point with band energies (22 atoms, 4×4×4 k-mesh, bands at 4 k-points): 8 s on 4 vCPUs (AMD EPYC).", "Our DFT code, r²SCAN DFPT Γ-point phonons, permittivity and Born charges with their ground state (22 atoms, 50 k-points, further k-points of its own for the field's response): 61 s on 16 vCPUs (AMD EPYC).", "pydefect, finite-size charge corrections, 52 runs: 2 to 15 s each on 4 vCPUs, summing to 3.2 min.", "Its runs, timed or not, include those on the perfect crystal, and any on an element, but not those behind its hull of competing phases."]}}